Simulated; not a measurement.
{"formula": "V3NiP2", "space_group": "Pmc2_1", "property": "plasma frequency and Fermi velocity", "method": {"name": "r²SCAN", "program": "The DFT code and BoltzTraP2 26.3.1", "known_error": "In our tests on 28 metals, its plasma frequencies missed the measured ones by 13% in the median and were mostly too high, most of all in the magnets Fe and FeSn, at 1.7 and 2.6 times the measured."}, "notes": ["BoltzTraP2 interpolated the bands from 860 irreducible k-points. The sums over the Fermi surface are at 300 K, without spin–orbit coupling. The plasma frequency is Drude's, unscreened. All electrons are taken to have one mean free path λ, which isn't calculated. Correlations that make electrons heavier are left out.", "These are the figures of the magnetic order that is given, and can change much with that order.", "The remaining notes are on the crystal's structure and ground state.", "r²SCAN can give a metal moments that are too large, or that the real one lacks, and can choose the wrong order."], "values": {"plasma_frequency_eV": 1.33, "rms_fermi_velocity_1e5_m_per_s": 1.18, "resistivity_times_mean_free_path_1e-16_ohm_m2": 35.4, "lowest_plasma_frequency_eV": 1.25, "highest_plasma_frequency_eV": 1.45, "resistivity_times_mean_free_path_along_best_axis_1e-16_ohm_m2": 30.6, "resistivity_times_mean_free_path_along_worst_axis_1e-16_ohm_m2": 39.0}, "structure": {"cell": {"a": 3.369, "b": 7.054, "c": 6.144}, "sites": [["V", "2a", 0, 0.073, 0], ["V", "2a", 0, 0.3073, 0.4037], ["V", "2b", 0.5, 0.4226, 0.0891], ["Ni", "2b", 0.5, 0.1915, 0.6925], ["P", "2a", 0, 0.3767, 0.7861], ["P", "2b", 0.5, 0.1079, 0.2867]], "relaxed_in": "r²SCAN", "starting_structure": "a guess, made by putting other elements into another crystal's structure, and relaxing or resizing it with learned potentials"}, "ground_state": {"method": "r²SCAN", "program": "dft", "energy_above_hull_meV_per_atom": 53, "magnetic_order": "antiferromagnetic"}, "notes_on_the_results": {"notes": ["The plasma frequency is 1.45 eV along c, 1.28 along a and 1.25 along b, with a root mean square of 1.33. On their own k-mesh, these sums have 0.59 states per eV and atom at the Fermi level.", "The resistivity times λ is 30.6 × 10⁻¹⁶ Ω m² along c, 37.9 along a and 39.0 along b, with a harmonic mean of 35.4.", "The remaining notes are on the crystal's structure and ground state.", "Another structure of this formula, one from the Materials Project in space group Pm, lies 36 meV per atom below the crystal."]}, "run_times": {"this_property": ["r²SCAN single point with band energies, 9 runs (24 atoms, 336 k-points, spin-polarised): from 97 s (bands at 286 k-points) to 5.2 min (bands at 320 k-points) on 16 vCPUs, summing to 31 min.", "BoltzTraP2, band interpolation and Boltzmann transport, 4 runs (24 atoms): from 7 s (24 bands, 58 irreducible k-points) to 13 s (26 bands, 860 irreducible k-points) on 4 vCPUs (AMD EPYC), summing to 35 s.", "Together these used 8.2 vCPU-hours."]}}